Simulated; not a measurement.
{"formula": "Yb3Cu4Ge4", "space_group": "Immm", "property": "a calculation that gave no result", "of": {"calculation": "a slab", "settings": {"faces": 3, "most_electrons": 2100, "hybrid_electrons": 1200, "states": true, "thickness": 12, "hybrid": false}, "face": "(0 0 1)", "cut": "2 of 2"}, "method": {"name": "a slab, for the crystal as relaxed in r²SCAN", "program": "dft"}, "notes": ["The remaining notes are on the crystal's structure and ground state.", "r²SCAN binds trivalent Yb too weakly, by about 0.6 eV for each Yb atom beyond its usual error, and divalent YbCl₂ by 0.4, in our tests against measurement. It also puts Yb's filled 4f levels too high, which narrows the gap of a compound of divalent Yb or closes it."], "caution": "The crystal's structure or ground state is in some doubt; see the notes after the results.", "structure": {"cell": {"a": 4.177, "b": 6.644, "c": 13.774}, "sites": [["Yb", "2a", 0, 0, 0], ["Yb", "4j", 0.5, 0, 0.3707], ["Cu", "8l", 0, 0.3117, 0.3306], ["Ge", "4h", 0, 0.1881, 0.5], ["Ge", "4i", 0, 0, 0.2182]], "relaxed_in": "r²SCAN", "starting_structure": "a calculated one from the Materials Project"}, "ground_state": {"method": "r²SCAN", "program": "dft", "energy_above_hull_meV_per_atom": 6, "magnetic_order": "ferromagnetic", "kind_of_order_is_decided_in_this_method": false}, "notes_on_the_results": {"notes": ["The slab of (0 0 1) gave no values. A run needed more time or memory than it was given.", "The remaining notes are on the crystal's structure and ground state.", "The magnetic order is undecided, since the lowest states are too close to rank with confidence. DFT often gives a metal weak moments that the real one lacks, so this one's may not be real.", "Spin–orbit coupling takes the ground state's density of states at the Fermi level from 1.28 to 1.62 per eV per atom. So large a change may come from a sharp peak, and is then unreliable."]}, "run_times": {"this_calculation": ["The learned potential PET-OMat, first guess at the structure, which DFT may not use (11 atoms): 6 s on 4 vCPUs (AMD EPYC).", "The learned potential PET-OMat, screening and relaxations of candidate slabs, 3 runs (at most 96 atoms): from 39 s (1 face) to 4.9 min (13 faces) on 16 vCPUs, summing to 6.8 min.", "r²SCAN relaxation in a fixed cell, 2 runs (spin-polarised, cell with vacuum): 3.0 min (22 atoms, 54 k-points, 5 steps) and 4.2 min (55 atoms, 20 k-points, 6 steps) on 16 vCPUs.", "r²SCAN single point, 4 runs (spin-polarised): from 72 s (11 atoms, 1,092 k-points) to 9.3 min (55 atoms, 42 k-points, cell with vacuum) on 16 vCPUs, summing to 19 min.", "r²SCAN relaxation in a fixed cell, with its SCF unconverged, 3 runs (spin-polarised, cell with vacuum): from 52 min to 1.7 h (both of those: 55 atoms, 18 k-points) on 16 vCPUs (Intel Xeon), summing to 3.9 h.", "r²SCAN relaxation in a fixed cell, out of memory (55 atoms, 18 k-points, spin-polarised, cell with vacuum): 4 s on 32 vCPUs (Intel Xeon).", "r²SCAN relaxation in a fixed cell, unfinished (44 atoms, 25 k-points, spin-polarised, cell with vacuum): 5.0 h on 32 vCPUs (Intel Xeon).", "Together these used 231 vCPU-hours."]}}